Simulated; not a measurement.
{"formula": "CsBr4Cl", "space_group": "I4_1/amd", "property": "Bader charges", "method": {"name": "r²SCAN+rVV10, with Bader's analysis of the density", "program": "our DFT code", "known_error": "In our tests on over 100 crystals, our DFT code's and VASP's mean charges of an element differed by 0.01 e in the median, and by about 0.3 e at most, in perchlorates, where our DFT code's match a calculation with all the electrons."}, "notes": ["A Bader charge is not an oxidation state: in a salt it's usually smaller, and in an alloy it also counts how the atoms share the space.", "Our own script averages the atoms' charges, and gives any maximum of the density on a bond between two like atoms of a non-metal or metalloid to those atoms.", "The remaining notes are on the crystal's structure and ground state.", "The gap of a halide in r²SCAN+rVV10 is typically 25 to 35% too narrow, by our tests."], "structure": {"origin_choice": 2, "cell": {"a": 7.921, "c": 14.158}, "sites": [["Cs", "4a", 0, 0.75, 0.125], ["Br", "16h", 0, 0.0968, 0.6334], ["Cl", "4b", 0, 0.25, 0.375]], "relaxed_in": "r²SCAN+rVV10", "starting_structure": "a calculated one from the Alexandria database"}, "values": {"mean_charges_e": {"Cs": 0.88, "Br": -0.13, "Cl": -0.38}, "mean_basin_volumes_Å3": {"Cs": 42.5, "Br": 37.5, "Cl": 26.6}}, "ground_state": {"method": "r²SCAN+rVV10", "program": "our DFT code", "energy_above_hull_meV_per_atom": 65, "magnetic_order": "none"}, "run_times": {"this_property": ["Our DFT code, r²SCAN+rVV10 single point with Bader charges (12 atoms, 5×5×5 k-mesh): 34 s on 4 vCPUs (Intel Xeon)."]}}